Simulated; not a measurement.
{"formula": "AgSb5O13", "space_group": "Cmcm", "property": "electric field gradients and quadrupole couplings", "method": {"name": "r²SCAN", "program": "dft", "known_error": "In our tests on 74 crystals, 83 quadrupole couplings of various elements lay typically 10% from the measured ones, and within 25% four times in five, though small ones can be far off."}, "notes": ["The gradients are for atoms at rest. Vzz is the tensor's principal value of largest size. A coupling is the size of eQVzz/h, for the isotope's tabulated quadrupole moment Q (Stone, IAEA, INDC(NDS)-0833, 2021). A site's number counts its element's sites in the structure's order.", "Spin–orbit coupling is left out, which can move the gradients at and beside Sb. In our tests it moved some heavy elements' by next to nothing, and Bi's in Bi₂Se₃ by over half.", "The remaining notes are on the crystal's structure and ground state.", "r²SCAN puts Cu's and Ag's filled d levels too high, so such a compound's gap is typically 0.8 to 1.5 eV too narrow, and can close.", "With spin–orbit coupling a gap in r²SCAN is usually too narrow, so it needn't be nearer the real one than the gap without."], "caution": "Some of these results are doubtful; see the notes after them.", "values": {"sites": {"Ag": {"Vzz_1e21_V_per_m2": -5.67, "asymmetry": 0.99}, "Sb1": {"Vzz_1e21_V_per_m2": -24.3, "asymmetry": 0.19, "Vzz_axis": "towards a neighbouring O", "isotope": "121Sb", "quadrupole_coupling_size_MHz": 320, "highest_NQR_line_MHz": 95.2}, "Sb2": {"Vzz_1e21_V_per_m2": 7.78, "asymmetry": 0.57, "Vzz_axis": "along c", "isotope": "121Sb", "quadrupole_coupling_size_MHz": 102, "highest_NQR_line_MHz": 29.0}, "Sb3": {"Vzz_1e21_V_per_m2": 6.46, "asymmetry": 0.24, "Vzz_axis": "at 58° to its shortest bond (to O)", "isotope": "121Sb", "quadrupole_coupling_size_MHz": 84.9, "highest_NQR_line_MHz": 25.2}, "O1": {"Vzz_1e21_V_per_m2": 12.9, "asymmetry": 0.59, "isotope": "17O", "quadrupole_coupling_size_MHz": 8.0, "highest_NQR_line_MHz": 2.26}, "O2": {"Vzz_1e21_V_per_m2": -12.5, "asymmetry": 0.07, "isotope": "17O", "quadrupole_coupling_size_MHz": 7.74, "highest_NQR_line_MHz": 2.32}, "O3": {"Vzz_1e21_V_per_m2": -11.5, "asymmetry": 0.8, "isotope": "17O", "quadrupole_coupling_size_MHz": 7.14, "highest_NQR_line_MHz": 1.95}, "O4": {"Vzz_1e21_V_per_m2": -12.0, "asymmetry": 0.27, "isotope": "17O", "quadrupole_coupling_size_MHz": 7.42, "highest_NQR_line_MHz": 2.19}, "O5": {"Vzz_1e21_V_per_m2": 13.7, "asymmetry": 0.61, "isotope": "17O", "quadrupole_coupling_size_MHz": 8.46, "highest_NQR_line_MHz": 2.39}, "O6": {"Vzz_1e21_V_per_m2": 12.9, "asymmetry": 0.7, "isotope": "17O", "quadrupole_coupling_size_MHz": 8.01, "highest_NQR_line_MHz": 2.23}}}, "structure": {"cell": {"a": 6.605, "b": 8.915, "c": 16.584}, "sites": [["Ag", "4c", 0, 0.1311, 0.25], ["Sb", "4a", 0, 0, 0], ["Sb", "8f", 0, 0.232, 0.6395], ["Sb", "8f", 0, 0.3853, 0.0794], ["O", "4c", 0, 0.8266, 0.25], ["O", "8e", 0.3105, 0, 0], ["O", "8f", 0, 0.0138, 0.6148], ["O", "8f", 0, 0.2261, 0.5103], ["O", "8f", 0, 0.4466, 0.6526], ["O", "16h", 0.2023, 0.27, 0.1352]], "relaxed_in": "r²SCAN", "starting_structure": "a guess, made by putting other elements into another crystal's structure, and relaxing or resizing it with learned potentials"}, "ground_state": {"method": "r²SCAN", "program": "dft", "energy_above_hull_meV_per_atom": 0, "magnetic_order": "none"}, "notes_on_the_results": {"notes": ["By Löwdin's projections, Sb1's p orbital along the axis of Vzz holds 0.58 electrons, and the two across it 0.58 each on average; Sb2's p orbital along the axis of Vzz holds 0.58 electrons, and the two across it 0.58 each on average; Sb3's p orbital along the axis of Vzz holds 0.57 electrons, and the two across it 0.59 each on average. These counts move charge from anions to cations, so they compare only between sites with like neighbours, and to about 0.03 electron. In our tests an imbalance of under 0.2 electron followed the gradient poorly.", "Where the asymmetry is near 1, Vzz's sign and axis say little.", "The remaining notes are on the crystal's structure and ground state.", "The ground state's band edges weren't searched for again with spin–orbit coupling, so its gap with that may be too wide."]}, "run_times": {"this_property": ["r²SCAN single point with electric field gradients (38 atoms, 96 k-points): 15 s on 16 vCPUs (AMD EPYC).", "r²SCAN single point (38 atoms, 96 k-points): 26 s on 16 vCPUs (AMD EPYC).", "Together these used 11 vCPU-minutes."]}}